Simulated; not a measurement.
{"material": "amorphous Zr₆₂Ni₃₈", "nominal_atomic_percent": {"Ni": 38.0, "Zr": 62.0}, "how_its_cells_were_made": "The learned potential PET-MAD-S 1.6 cooled 6 melts of about 100 atoms (starting temperature 1900 to 2300 K) at 15 to 18 K/ps, with its pressure corrected to DFT's, to 45% of their starting temperature, and then to 300 K in a few ps. VASP, in r²SCAN at one k-point, without spin, then relaxed each glass's atoms and volume at 0 K. So fast a quench leaves more disorder than a real glass has, and the composition may really crystallise or unmix.", "cell": "Number 5 of 6. One cell's values scatter about the glass's.", "atoms_in_the_cell": {"Ni": 38, "Zr": 62}, "structure": {"method": "A learned potential's quench, relaxed in r²SCAN by VASP.", "cubic_cell_side_angstrom": 12.218, "positions_angstrom": {"Ni": [[5.57, 9.48, 10.81], [3.44, 5.81, 8.98], [5.68, 5.93, 7.3], [2.33, 7.66, 10.28], [3.95, 8.57, 1.64], [4.04, 0.06, 4.39], [8.78, 0.52, 1.48], [7.29, 3.3, 10.68], [8.88, 9.51, 7.05], [5.02, 3.7, 11.87], [0.19, 10.66, 9.98], [0.47, 6.23, 7.04], [7.48, 8.41, 3.67], [8.2, 3.66, 4.78], [9.25, 2.61, 9.11], [5.72, 11.93, 10.09], [9.07, 6.55, 0.18], [11.61, 10.15, 3.96], [9.31, 4.02, 0.65], [3.51, 8.08, 4.17], [1.18, 2.47, 9.34], [9.01, 11.86, 7.67], [11.0, 8.11, 7.18], [8.47, 12.11, 9.93], [0.69, 2.14, 3.72], [0.18, 11.38, 1.79], [5.64, 11.18, 5.89], [3.63, 1.72, 0.36], [9.33, 8.98, 12.2], [1.17, 6.22, 12.15], [10.72, 6.35, 8.71], [9.4, 7.81, 2.15], [5.19, 3.05, 7.28], [3.32, 5.21, 3.84], [8.61, 1.15, 3.88], [11.35, 6.27, 3.61], [3.68, 5.38, 1.2], [7.67, 6.19, 5.48]], "Zr": [[6.82, 5.29, 0.33], [5.29, 9.91, 3.51], [8.39, 7.2, 7.77], [0.64, 8.17, 5.14], [11.04, 0.76, 9.22], [9.13, 1.73, 11.53], [3.9, 1.63, 9.95], [3.37, 9.76, 6.29], [7.89, 4.18, 7.34], [0.94, 5.75, 9.44], [1.56, 3.67, 1.94], [11.66, 8.61, 1.93], [11.02, 0.27, 3.76], [6.9, 8.31, 1.14], [10.33, 5.58, 5.88], [11.34, 1.85, 1.3], [2.68, 4.11, 11.28], [4.66, 3.24, 2.27], [2.45, 0.66, 2.31], [1.09, 8.8, 8.35], [0.98, 4.83, 4.9], [5.33, 6.68, 2.96], [5.63, 4.59, 5.13], [6.94, 1.5, 8.55], [4.56, 8.05, 8.66], [1.6, 11.77, 5.16], [6.44, 1.65, 5.32], [4.14, 0.61, 7.17], [7.43, 7.73, 10.49], [11.84, 3.46, 11.05], [3.19, 6.67, 6.3], [8.96, 10.43, 2.44], [10.58, 3.34, 3.78], [11.25, 7.65, 11.08], [3.45, 10.66, 9.67], [6.15, 1.39, 12.06], [1.38, 0.61, 11.54], [7.6, 10.86, 11.85], [1.94, 6.91, 2.32], [11.26, 5.44, 1.23], [5.58, 4.73, 9.52], [8.04, 11.15, 5.3], [9.71, 8.37, 4.84], [9.98, 9.87, 9.35], [6.04, 0.32, 2.54], [1.64, 9.4, 11.98], [10.89, 11.08, 12.08], [6.71, 10.44, 8.27], [0.49, 1.96, 6.21], [1.46, 12.17, 8.34], [2.06, 9.93, 2.91], [11.25, 10.78, 6.59], [7.72, 2.84, 2.25], [2.72, 3.68, 7.67], [9.25, 4.99, 10.3], [4.38, 7.21, 11.72], [9.58, 1.7, 6.35], [11.36, 3.77, 8.03], [6.14, 8.23, 5.92], [8.48, 5.76, 3.09], [4.34, 10.98, 0.42], [3.2, 2.54, 4.78]]}}, "density": {"method": "The volume that VASP's r²SCAN gave after the learned potential's quench.", "known_error": "Against 31 measured amorphous metals it was 3% high on average, and its root-mean-square error in a change was 9%.", "g_per_cm3": 7.18}, "resistivity": {"method": "Calculated by the Kubo–Greenwood formula, in r²SCAN without spin, by our plane-wave PAW DFT code, at 500 eV on a shifted 3×3×3 mesh. The formula's delta function is broadened to a half-width of 0.1 eV at 1/e of its height. The conductivity is averaged over the axes. The structure is VASP's relaxed one, with no thermal motion, so the temperature enters only by the Fermi function. Spin–orbit coupling, localisation beyond the cell, and a real sample's impurities, voids and surfaces are left out.", "known_error": "It narrowly missed our bar on 93 measured amorphous metals with under 40% of Mn, Fe and Co. It was about 10% low on average, and the root-mean-square error of the logarithm was 26% (32% among films), against 53% for one constant. By a split made afterwards, the 71 that are based on transition metals give 21% against 28%, with 83% of clearly different pairs in the right order, where our bar is 85%. All ten that measure over 300 µΩ cm came out at 0.4 to 0.7 of that. Only one of the 93 held nitrogen, and none was a boride or phosphide of an early transition metal.", "cautions": ["Some of these results are doubtful; see the notes after them."], "at_300_k_microohm_cm": 191.0, "at_other_broadenings_microohm_cm": {"0.05 eV": 199.0, "0.2 eV": 175.0, "0.4 eV": 161.0}, "notes_on_the_results": {"cautions": ["In this cell, the program found no broadening at which the conductivity is level at 300 K.", "Among the checked alloys that were calculated at 100 to 200 µΩ cm, one constant did as well as this method (22%), so a small difference from another such alloy may not be real."]}}, "density_of_states": {"method": "Our sums over the same levels, in r²SCAN without spin, by our plane-wave PAW DFT code, each broadened by exp(−x²/s²) with s = 0.15 eV, and counting both spins.", "known_error": "It wasn't checked against measurements. A measured Sommerfeld coefficient is larger than the bare one, by the electrons' coupling to vibrations and spins.", "at_the_fermi_level_per_ev_and_atom": 0.92}, "run_times": ["r²SCAN ground state and Kubo–Greenwood sums in our DFT code (100 atoms): 358 s on 16 vCPUs (AMD EPYC)."]}